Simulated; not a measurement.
{"formula": "Ti3Ir2Ga", "space_group": "P4/mmm", "property": "Bader charges", "method": {"name": "r²SCAN, with Bader's analysis of the density", "program": "our DFT code", "known_error": "In our tests on over 100 crystals, our DFT code's and VASP's mean charges of an element differed by 0.01 e in the median, and by about 0.3 e at most, in perchlorates, where our DFT code's match a calculation with all the electrons."}, "notes": ["Sites are numbered by element in the order of the structure's list, and are given only where an element's atoms differ by 0.05 e or more.", "A Bader charge is not an oxidation state: in a salt it's usually smaller, and in an alloy it also counts how the atoms share the space.", "Our own script averages the atoms' charges, and gives any maximum of the density on a bond between two like atoms of a non-metal or metalloid to those atoms.", "Electrons between the atoms, as in an electride, count as an atom's unless the density has a maximum there.", "The values leave out spin–orbit coupling.", "The remaining notes are on the crystal's structure and ground state.", "r²SCAN can give a metal moments that are too large, or that the real one lacks, and can choose the wrong order."], "caution": "The crystal's structure or ground state is in some doubt; see the notes after the results.", "structure": {"cell": {"a": 2.897, "c": 10.994}, "sites": [["Ti", "1a", 0, 0, 0], ["Ti", "2g", 0, 0, 0.3171], ["Ir", "2h", 0.5, 0.5, 0.1523], ["Ga", "1d", 0.5, 0.5, 0.5]], "relaxed_in": "r²SCAN", "starting_structure": "a calculated one from the Alexandria database"}, "values": {"mean_charges_e": {"Ti": 1.38, "Ir": -1.57, "Ga": -0.99}, "charges_of_unlike_sites_e": {"Ti1": 1.55, "Ti2": 1.29}, "mean_basin_volumes_Å3": {"Ti": 10.0, "Ir": 20.7, "Ga": 20.8}}, "ground_state": {"method": "r²SCAN", "program": "our DFT code", "energy_above_hull_meV_per_atom": 40, "magnetic_order": "antiferromagnetic", "kind_of_order_is_decided_in_this_method": false}, "notes_on_the_results": {"notes": ["The remaining notes are on the crystal's structure and ground state.", "The magnetic order is undecided, since the lowest states are too close to rank with confidence."]}, "run_times": {"this_property": ["Our DFT code, r²SCAN single point with Bader charges (12 atoms, 576 k-points, spin-polarised): 23 s on 16 vCPUs (AMD EPYC)."]}}